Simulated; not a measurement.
{"formula": "Bi2O3", "space_group": "P2_1/c", "property": "an insulator's quasiparticle gap, as photoemission measures it", "method": {"name": "a repeat of G₀W₀, starting from the crystal as relaxed in r²SCAN", "program": "VASP 6.6.1", "settings": {"start": "r²SCAN"}, "as_run": ["G₀W₀ was repeated only on a coarser k-mesh and with the smaller bases, with no estimate of the repeat's own error. The corrections for finer meshes and for the largest basis are our DFT code's in both results, and are unchecked."], "by_quantity": ["band gap, least direct gap: G₀W₀ from r²SCAN"], "the_first_calculation_in_general": "One step of many-body perturbation theory corrects a starting functional's band edges for screened exchange and correlation. Excitons, phonons and spin–orbit coupling, which usually lower absorption edges, are left out. Started from r²SCAN it averaged 0.1 eV above 24 simple solids' measured gaps, and started from HSE06 0.3, scattering by 0.2. From r²SCAN, shallow filled d levels left gaps too narrow, by 1.4 eV in CuCl and 0.5 in ZnO, probably partly because our basis is incomplete. Our DFT code calculates the quasiparticle levels. Our own scripts extrapolate them in plane waves and k-points, interpolate the corrections onto the crystal's denser bands, and for heavy atoms may estimate spin–orbit coupling from its effect in r²SCAN."}, "caution": "Some of these results are doubtful; see the notes after them.", "structure": {"cell": {"a": 5.87, "b": 8.222, "c": 7.514, "beta": 112.94}, "sites": [["Bi", "4e", 0.0239, 0.1821, 0.3623], ["Bi", "4e", 0.4589, 0.5419, 0.723], ["O", "4e", 0.232, 0.5288, 0.9911], ["O", "4e", 0.2652, 0.5478, 0.3731], ["O", "4e", 0.277, 0.1963, 0.2084]], "relaxed_in": "r²SCAN", "starting_structure": "a measured one from the Crystallography Open Database"}, "values": {"band_gap_by_G₀W₀_from_r²SCAN_in_eV": 3.58, "least_direct_gap_by_G₀W₀_from_r²SCAN_in_eV": 3.75, "excess_of_the_least_direct_gap_over_the_band_gap_by_G₀W₀_from_r²SCAN_in_eV": 0.17}, "notes_on_the_results": {"notes": ["VASP repeated G₀W₀ from r²SCAN on the ground state's structure, with its own PAW files, on 2 k-points. A band edge lies off that mesh, so the two codes are taken to differ there as they do on it. VASP also repeated the runs that extrapolate the basis, up to a cutoff of 165 eV in the screening, on a coarse mesh. The corrections for finer meshes and higher cutoffs are our DFT code's.", "Band gap by G₀W₀: 3.58 eV with VASP's runs in place of those of our DFT code, against 3.58 from our DFT code alone. The least direct gap is 3.75 eV, against 3.75.", "G₀W₀ was repeated only on a coarser k-mesh and with the smaller bases, with no estimate of the repeat's own error. The corrections for finer meshes and for the largest basis are our DFT code's in both results, and are unchecked."]}, "run_times": {"this_calculation": ["VASP, G₀W₀@r²SCAN quasiparticle energies with their ground state, 2 runs (20 atoms, 2 k-points): 8.9 min (880 bands, 100 eV screening cutoff) and 9.0 min (944 bands, 105 eV screening cutoff) on 16 vCPUs (AMD EPYC).", "VASP, G₀W₀@r²SCAN quasiparticle energies with their ground state (20 atoms, 2 k-points, 1,740 bands, 165 eV screening cutoff): 13 min on 60 vCPUs (Intel Xeon).", "Together these used 18 vCPU-hours."]}}